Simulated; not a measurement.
{"formula": "Ba2Cu3O4Cl2", "space_group": "I4/mmm", "property": "sound speeds, the Debye temperature, and rough estimates of the thermal conductivity", "method": {"name": "Christoffel's equation for sound, starting from the crystal as relaxed in RPBE", "program": "dft", "run_in": "RPBE", "by_quantity": ["Debye temperature, longitudinal speed of sound, transverse speed of sound: RPBE, from the elastic constants"], "in_general": "The elastic constants, from strained cells in the ground state's own method, give the speeds and the Debye temperature. Cahill's model gives the conductivity of a glass, and Slack's formula a rough one for the crystal, with no scattering calculated and the anharmonicity guessed from Poisson's ratio. In our test on 51 measured crystals, with r²SCAN's elastic constants, Slack's was typically off by a factor of 2.6, either way. The ground state's own program gives the stresses. Our own scripts fit the elastic constants to them, and apply the published formulas.", "caveats": ["The ground state's runs didn't search the filling of the open d or f shell, so a state of lower energy, perhaps with a gap, may have been missed."]}, "values": {"longitudinal_sound_speed_of_a_polycrystal_in_km/s": 4.06, "shear_sound_speed_of_a_polycrystal_in_km/s": 2.16, "Debye_mean_of_the_sound_speeds_in_km/s": 2.27, "highest_sound_speed_in_any_direction_in_km/s": 5.67, "lowest_sound_speed_in_any_direction_in_km/s": 1.67, "acoustic_impedance_of_a_polycrystal_in_MRayl": 17.3, "Debye_temperature_from_the_elastic_constants_in_K": 244, "least_lattice_thermal_conductivity_at_300_K_by_Cahill's_model_in_W/(m_K)": 0.57, "lattice_thermal_conductivity_at_300_K_by_Slack's_formula_in_W/(m_K)": null}, "structure": {"cell": {"a": 5.601, "c": 14.948}, "sites": [["Ba", "4e", 0, 0, 0.3642], ["Cu", "2a", 0, 0, 0], ["Cu", "4c", 0, 0.5, 0], ["O", "8h", 0.2459, 0.2459, 0], ["Cl", "4d", 0, 0.5, 0.25]], "relaxed_in": "RPBE", "starting_structure": "a measured one from the Crystallography Open Database"}, "notes_on_the_results": {"notes": ["Sound, from the elastic constants by the DFT code's RPBE: in a polycrystal 4.06 km/s lengthwise and 2.16 in shear, from a bulk modulus of 43.8 GPa, a shear modulus of 19.8 GPa and a density of 4.25 g/cm³. Its acoustic impedance is 17.3 MRayl.", "The three waves' speeds in km/s are 5.67, 2.16 and 1.67 along a; 2.88, 1.67 and 1.67 along c. Over all directions they range from 1.67 to 5.67.", "Debye temperature: 244 K, from a mean speed of 2.27 km/s, which is over the single crystal's directions and weights the slowest waves most.", "Cahill's model gives 0.57 W/(m K) at 300 K for the conductivity that its lattice would have as a glass, which is roughly the least that it could have.", "In RPBE it is a metal, whose electrons carry and scatter heat, so Slack's estimate is left out."]}, "run_times": {"this_calculation": ["RPBE relaxation in a fixed cell for the elastic constants, 7 runs (22 atoms, 484 k-points, spin-polarised): from 6.2 min (5 steps) to 30 min (8 steps) on 16 vCPUs, summing to 1.7 h."]}}